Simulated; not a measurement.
{"formula": "RuB2", "space_group": "Pmmn", "property": "dilute substitutional solute", "of": {"solute": "Al"}, "method": {"name": "r²SCAN supercell, relaxed in a fixed cell and corrected for its strain", "program": "dft", "known_error": "In pure non-magnetic metals, plain r²SCAN missed 22 measured heats of solution by 0.13 eV on average and up to 0.5, 32 changes of volume by 0.6 Å³ and up to 3.8, with transition metals' the worst, and 18 bindings with a vacancy by 0.07 eV and up to 0.2, and all three heats at saturation were 0.3 to 0.7 eV too high; no compound was checked."}, "notes": ["One atom of Al took the place of one of Ru or B in a supercell of 72 atoms that repeats every 9.3 Å, and the atoms were relaxed in the fixed cell. Each of two unlike sites was calculated."], "caution": "The crystal's structure or ground state is in some doubt; see the notes after the results.", "structure": {"origin_choice": 2, "cell": {"a": 2.868, "b": 4.642, "c": 4.039}, "sites": [["Ru", "2a", 0.25, 0.25, 0.1534], ["B", "4e", 0.25, 0.0541, 0.6375]], "relaxed_in": "r²SCAN", "starting_structure": "a measured one from the Crystallography Open Database"}, "values": {"replaces": "Ru", "heat_of_solution_from_its_element_eV": 0.62, "chemical_potential_of_the_replaced_atom_for_that_heat_from_its_element_eV": -0.94, "heat_of_solution_at_saturation_eV": 1.31, "change_of_volume_Å3_per_solute_atom": -0.7}, "ground_state": {"method": "r²SCAN", "program": "dft", "energy_above_hull_meV_per_atom": 0, "magnetic_order": "none"}, "notes_on_the_results": {"notes": ["Its heat of solution on Ru is 0.62 eV, counted from fcc Al (space group Fm-3m). That is for the growth of the host that favours the solute most, with a chemical potential, counted from the element at 0 K, of −0.94 eV for Ru, in equilibrium with elemental B. The heat would be 2.07 eV on B, in the growth that favours each. So those differences needn't be site preferences. The Al prefers the site of Ru to that of B by 1.53 eV where the host is grown poorest in Ru, and the site of Ru to that of B by 1.27 eV where it is poorest in B. At saturation the heat on Ru is 1.31 eV, with chemical potentials, counted from the elements at 0 K, of −0.69 eV for Al and −0.94 eV for Ru, in equilibrium with elemental B and solid RuAl₂ from the Materials Project. The higher the heat at saturation, the less dissolves.", "With the Al on Ru, relaxing moves the nearest atoms: 8 B by 0.01 Å inwards on average. The Al ends 0.14 Å off the site, and as nearest neighbours has 8 B at 2.15 to 2.25 Å. By the cell's stress and the host's bulk modulus, each atom of Al would shrink the crystal by 0.7 Å³, or 8% of a mean atom's volume. This state has no moments, and no run started with one on the solute.", "On B the Al would change the volume by +9.0 Å³, and has 3 B at 2.06 to 2.09 Å and 4 Ru at 2.30 to 2.34 Å.", "No site between the atoms was calculated. Each cell was relaxed again after the Al had been pushed 0.3 Å off its place, so that no symmetry could hold it. That gained no more than 0.02 eV. A lower form may still have been missed. Zero-point motion and the entropy of vibrations are left out.", "The remaining notes are on the crystal's structure and ground state.", "Learned potentials relaxed some other structures of this formula and put them higher, and DFT didn't calculate them, so one may still be lower."]}, "run_times": {"this_property": ["Choice of a supercell: 3 s on 16 vCPUs (Intel Xeon).", "r²SCAN single point, 3 runs (6 atoms, 2,880 k-points): 16 to 18 s each on 4 vCPUs (AMD EPYC), summing to 51 s.", "r²SCAN single point, 4 runs (72 atoms): from 34 s (3×3×3 k-mesh, spin-polarised) to 2.3 min (240 k-points) on 16 vCPUs, summing to 5.5 min.", "r²SCAN relaxation in a fixed cell, 6 runs (72 atoms, 3×3×3 k-mesh): from 26 s (5 steps) to 56 s (6 steps) on 16 vCPUs (AMD EPYC), summing to 4.1 min.", "Together these used 2.6 vCPU-hours.", "Its runs, timed or not, include those on the perfect crystal, but not any shared ones behind its elements' energies and its competing phases."]}}